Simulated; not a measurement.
{"formula": "CaEu2YbAs2O", "space_group": "Immm", "property": "band gap", "method": {"name": "HSE06, without phonons or spin–orbit coupling", "program": "our DFT code", "known_error": "In our tests on three rock-salt chalcogenides of divalent europium, HSE06's gap was 1 to 1.5 eV narrower than the measured one, and we have no test on its other compounds."}, "notes": ["The least direct gap is taken within one spin.", "With divalent europium this gap depends on the code: VASP's is usually about 0.3 eV narrower than our DFT code's.", "HSE06 with spin–orbit coupling isn't set up here for magnets.", "Spin–orbit coupling, which is left out, may change this gap.", "Coordinates of k are in the reciprocal axes of the conventional cell.", "The remaining notes are on the crystal's structure and ground state.", "r²SCAN can make the volume of a compound of divalent Eu 5% too small. r²SCAN binds trivalent Yb too weakly, by about 0.6 eV for each Yb atom beyond its usual error, and divalent YbCl₂ by 0.4, in our tests against measurement.", "r²SCAN can choose the wrong magnetic order in a metal."], "caution": "The crystal's structure or ground state is in some doubt; see the notes after the results.", "values": {"band_gap_eV": 0.1, "gap_type": "indirect", "valence_top_at": "Γ", "conduction_bottom_at": "zone-boundary point k = (0, 0, 1)", "least_direct_gap_eV": 0.19, "least_direct_gap_at": "zone-boundary point k = (0, 0, 1)", "band_gap_with_spin_orbit_eV": null}, "structure": {"cell": {"a": 4.58, "b": 4.553, "c": 15.835}, "sites": [["Ca", "2a", 0, 0, 0], ["Eu", "4j", 0.5, 0, 0.3278], ["Yb", "2c", 0.5, 0.5, 0], ["As", "4j", 0.5, 0, 0.1317], ["O", "2d", 0.5, 0, 0.5]], "relaxed_in": "r²SCAN", "starting_structure": "a calculated one from the Open Quantum Materials Database"}, "ground_state": {"method": "r²SCAN", "program": "our DFT code", "energy_above_hull_meV_per_atom": 4, "band_gap_eV": 0.0, "band_gap_with_spin_orbit_eV": 0.0, "magnetic_order": "ferromagnetic"}, "notes_on_the_results": {"notes": ["Both edges belong to the majority spin.", "The remaining notes are on the crystal's structure and ground state.", "r²SCAN puts europium's and ytterbium's filled 4f states too high, which often closes a gap, and then makes its magnetic order unreliable. In that functional the crystal's electrons nearly fill whole bands, so the real one may well be a semiconductor.", "Spin–orbit coupling takes the ground state's density of states at the Fermi level from 0.25 to 0.85 per eV per atom. So large a change may come from a sharp peak, and is then unreliable."]}, "run_times": {"this_property": ["Our DFT code, HSE06 single point with band energies, 3 runs (7 atoms, 144 k-points, spin-polarised): from 5.3 min (bands at 4 k-points) to 11 min (bands at 11 k-points) on 16 vCPUs (Intel Xeon), summing to 26 min.", "Our DFT code, PBEsol+U single point, 2 runs (7 atoms, 25 k-points, spin-polarised): 17 to 30 s each on 4 vCPUs (Intel Xeon).", "Our DFT code, PBEsol+U search for the lowest filling of the orbitals (7 atoms, 25 k-points, spin-polarised, light settings): 15 s on 4 vCPUs (Intel Xeon).", "Together these used 7.0 vCPU-hours."]}}